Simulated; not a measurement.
{"series": "Core levels after adsorption of Hacac on fluorinated crystalline oxides", "what_changes": "the oxide", "about": "These values are gathered from the members' own records, and the series may have further members that aren't given here. A pair of members is compared in the methods that have both. The methods disagree on it if two put it in opposite orders, each by more than any stated margin, and it's otherwise too close to tell if one is within that margin. Signs are counted likewise. A percentage is null where the mean size is within the margin. Agreement between methods doesn't show that they're right.", "quantities": [{"quantity": "O 1s binding energy from the clean face's vacuum level, in eV", "methods_and_checks": ["Plane-wave PAW DFT in VASP 6.6.1, as the difference of total energies with and without a core hole, corrected on a surface for the hole's periodic images. Each functional takes the same structure, which r²SCAN+rVV10 in our DFT code relaxed, mostly from a learned potential's proposal. Each element's binding energies are tied to one measured line, so the functionals' agreement on their size shows little, and it's their changes between members that test them. The runs have a frozen core, and on our test molecules r²SCAN's 2p shifts of Al, Si, P and S were on average 6 to 7% larger than all-electron PySCF's, by up to 0.6 eV, and some metals' were off by as large a share or more. A small shift whose initial- and final-state parts nearly cancel can be off by a larger one. A member with unlike atoms of an element gives the sort that its note names. Unless the quantity names an element, that atom can be of another element from one member to the next, as the one that binds comes first. Outside metals each face has its own zero, its vacuum level, so a change of binding energy between faces includes that of their potentials, and spectra wouldn't show it as it stands. Members can differ in their site and coverage, and their own records have the known errors."], "members": [{"member": "fluorinated anatase TiO₂(101), with 5.2 terminal F and 5.2 bridging F per nm²", "note": "1s of O in Hacac, bonded to C, and to Ti of the surface; its sort is unchecked against measurements", "r²SCAN": 538.57, "HSE06": 538.68, "PBEsol": 538.51}, {"member": "fluorinated wurtzite ZnO(10-10), with 11.9 F per nm²", "note": "1s of O in Hacac, bonded to C, and to Zn of the surface; its sort is unchecked against measurements", "r²SCAN": 538.84, "HSE06": 538.92, "PBEsol": 538.79}, {"member": "fluorinated monoclinic HfO₂(-111), with 18.3 F per nm²", "note": "1s of O in Hacac, bonded to C, and to Hf of the surface; its sort is unchecked against measurements", "r²SCAN": 539.66, "HSE06": 539.7, "PBEsol": 539.6}], "agreement": {"margin": 0.1, "all methods": {"on_each_member's_sign": {"agree": 3, "disagree": 0}, "on_each_pair's_order": {"agree": 3, "disagree": 0}}, "HSE06 against r²SCAN": {"on_each_member's_sign": {"agree": 3, "disagree": 0}, "on_each_pair's_order": {"agree": 3, "disagree": 0}, "mean_difference": 0.0767, "mean_absolute_difference_as_percent_of_the_mean_size": 0.0, "mean_absolute_difference_in_changes_between_members_as_percent_of_their_mean_size": 6.4}, "PBEsol against r²SCAN": {"on_each_member's_sign": {"agree": 3, "disagree": 0}, "on_each_pair's_order": {"agree": 3, "disagree": 0}, "mean_difference": -0.0567, "mean_absolute_difference_as_percent_of_the_mean_size": 0.0, "mean_absolute_difference_in_changes_between_members_as_percent_of_their_mean_size": 0.9}}}, {"quantity": "shift from free Hacac's O bonded to C, in eV", "methods_and_checks": ["Plane-wave PAW DFT in VASP 6.6.1, as the difference of total energies with and without a core hole, corrected on a surface for the hole's periodic images. Each functional takes the same structure, which r²SCAN+rVV10 in our DFT code relaxed, mostly from a learned potential's proposal. Each element's binding energies are tied to one measured line, so the functionals' agreement on their size shows little, and it's their changes between members that test them. The runs have a frozen core, and on our test molecules r²SCAN's 2p shifts of Al, Si, P and S were on average 6 to 7% larger than all-electron PySCF's, by up to 0.6 eV, and some metals' were off by as large a share or more. A small shift whose initial- and final-state parts nearly cancel can be off by a larger one. A member with unlike atoms of an element gives the sort that its note names. Unless the quantity names an element, that atom can be of another element from one member to the next, as the one that binds comes first. Outside metals each face has its own zero, its vacuum level, so a change of binding energy between faces includes that of their potentials, and spectra wouldn't show it as it stands. Members can differ in their site and coverage, and their own records have the known errors."], "members": [{"member": "fluorinated anatase TiO₂(101), with 5.2 terminal F and 5.2 bridging F per nm²", "note": "1s of O in Hacac, bonded to C, and to Ti of the surface; counted from free Hacac's O bonded to C; its sort is unchecked against measurements", "r²SCAN": 1.36, "HSE06": 1.49, "PBEsol": 1.18}, {"member": "fluorinated wurtzite ZnO(10-10), with 11.9 F per nm²", "note": "1s of O in Hacac, bonded to C, and to Zn of the surface; counted from free Hacac's O bonded to C; its sort is unchecked against measurements", "r²SCAN": 1.63, "HSE06": 1.73, "PBEsol": 1.47}, {"member": "fluorinated monoclinic HfO₂(-111), with 18.3 F per nm²", "note": "1s of O in Hacac, bonded to C, and to Hf of the surface; counted from free Hacac's O bonded to C; its sort is unchecked against measurements", "r²SCAN": 2.45, "HSE06": 2.51, "PBEsol": 2.27}], "agreement": {"margin": 0.1, "all methods": {"on_each_member's_sign": {"agree": 3, "disagree": 0}, "on_each_pair's_order": {"agree": 3, "disagree": 0}}, "HSE06 against r²SCAN": {"on_each_member's_sign": {"agree": 3, "disagree": 0}, "on_each_pair's_order": {"agree": 3, "disagree": 0}, "mean_difference": 0.0967, "mean_absolute_difference_as_percent_of_the_mean_size": 5.3, "mean_absolute_difference_in_changes_between_members_as_percent_of_their_mean_size": 6.4}, "PBEsol against r²SCAN": {"on_each_member's_sign": {"agree": 3, "disagree": 0}, "on_each_pair's_order": {"agree": 3, "disagree": 0}, "mean_difference": -0.173, "mean_absolute_difference_as_percent_of_the_mean_size": 9.6, "mean_absolute_difference_in_changes_between_members_as_percent_of_their_mean_size": 1.8}}}, {"quantity": "C 1s binding energy from the clean face's vacuum level, in eV", "methods_and_checks": ["Plane-wave PAW DFT in VASP 6.6.1, as the difference of total energies with and without a core hole, corrected on a surface for the hole's periodic images. Each functional takes the same structure, which r²SCAN+rVV10 in our DFT code relaxed, mostly from a learned potential's proposal. Each element's binding energies are tied to one measured line, so the functionals' agreement on their size shows little, and it's their changes between members that test them. The runs have a frozen core, and on our test molecules r²SCAN's 2p shifts of Al, Si, P and S were on average 6 to 7% larger than all-electron PySCF's, by up to 0.6 eV, and some metals' were off by as large a share or more. A small shift whose initial- and final-state parts nearly cancel can be off by a larger one. A member with unlike atoms of an element gives the sort that its note names. Unless the quantity names an element, that atom can be of another element from one member to the next, as the one that binds comes first. Outside metals each face has its own zero, its vacuum level, so a change of binding energy between faces includes that of their potentials, and spectra wouldn't show it as it stands. Members can differ in their site and coverage, and their own records have the known errors."], "members": [{"member": "fluorinated anatase TiO₂(101), with 5.2 terminal F and 5.2 bridging F per nm²", "note": "1s of C in Hacac, bonded to O and 2 C; its sort is unchecked against measurements", "r²SCAN": 294.1, "HSE06": 294.45, "PBEsol": 293.9}, {"member": "fluorinated wurtzite ZnO(10-10), with 11.9 F per nm²", "note": "1s of C in Hacac, bonded to O and 2 C; its own record has a doubt; its sort is unchecked against measurements. Its energy was slow to settle, probably as electrons drifted into a level that the hole pulls down, so every functional's value may include some or all of that transfer.", "HSE06": 294.27, "PBEsol": 293.67}, {"member": "fluorinated monoclinic HfO₂(-111), with 18.3 F per nm²", "note": "1s of C in Hacac, bonded to O and 2 C; its sort is unchecked against measurements", "r²SCAN": 294.84, "HSE06": 295.1, "PBEsol": 294.67}]}, {"quantity": "shift from free Hacac's C bonded to O and 2 C, in eV", "methods_and_checks": ["Plane-wave PAW DFT in VASP 6.6.1, as the difference of total energies with and without a core hole, corrected on a surface for the hole's periodic images. Each functional takes the same structure, which r²SCAN+rVV10 in our DFT code relaxed, mostly from a learned potential's proposal. Each element's binding energies are tied to one measured line, so the functionals' agreement on their size shows little, and it's their changes between members that test them. The runs have a frozen core, and on our test molecules r²SCAN's 2p shifts of Al, Si, P and S were on average 6 to 7% larger than all-electron PySCF's, by up to 0.6 eV, and some metals' were off by as large a share or more. A small shift whose initial- and final-state parts nearly cancel can be off by a larger one. A member with unlike atoms of an element gives the sort that its note names. Unless the quantity names an element, that atom can be of another element from one member to the next, as the one that binds comes first. Outside metals each face has its own zero, its vacuum level, so a change of binding energy between faces includes that of their potentials, and spectra wouldn't show it as it stands. Members can differ in their site and coverage, and their own records have the known errors."], "members": [{"member": "fluorinated anatase TiO₂(101), with 5.2 terminal F and 5.2 bridging F per nm²", "note": "1s of C in Hacac, bonded to O and 2 C; counted from free Hacac's C bonded to O and 2 C (the mean of 2 such atoms, at 292.87 eV in r²SCAN); its sort is unchecked against measurements", "r²SCAN": 1.24, "HSE06": 1.41, "PBEsol": 1.05}, {"member": "fluorinated wurtzite ZnO(10-10), with 11.9 F per nm²", "note": "1s of C in Hacac, bonded to O and 2 C; counted from free Hacac's C bonded to O and 2 C (the mean of 2 such atoms, at 292.87 eV in r²SCAN); its own record has a doubt; its sort is unchecked against measurements. Its energy was slow to settle, probably as electrons drifted into a level that the hole pulls down, so every functional's value may include some or all of that transfer.", "HSE06": 1.23, "PBEsol": 0.81}, {"member": "fluorinated monoclinic HfO₂(-111), with 18.3 F per nm²", "note": "1s of C in Hacac, bonded to O and 2 C; counted from free Hacac's C bonded to O and 2 C (the mean of 2 such atoms, at 292.87 eV in r²SCAN); its sort is unchecked against measurements", "r²SCAN": 1.97, "HSE06": 2.05, "PBEsol": 1.82}]}, {"quantity": "shift from free Hacac's O bonded to H and C, in eV", "methods_and_checks": ["Plane-wave PAW DFT in VASP 6.6.1, as the difference of total energies with and without a core hole, corrected on a surface for the hole's periodic images. Each functional takes the same structure, which r²SCAN+rVV10 in our DFT code relaxed, mostly from a learned potential's proposal. Each element's binding energies are tied to one measured line, so the functionals' agreement on their size shows little, and it's their changes between members that test them. The runs have a frozen core, and on our test molecules r²SCAN's 2p shifts of Al, Si, P and S were on average 6 to 7% larger than all-electron PySCF's, by up to 0.6 eV, and some metals' were off by as large a share or more. A small shift whose initial- and final-state parts nearly cancel can be off by a larger one. A member with unlike atoms of an element gives the sort that its note names. Unless the quantity names an element, that atom can be of another element from one member to the next, as the one that binds comes first. Outside metals each face has its own zero, its vacuum level, so a change of binding energy between faces includes that of their potentials, and spectra wouldn't show it as it stands. Members can differ in their site and coverage, and their own records have the known errors."], "members": [{"member": "fluorinated anatase TiO₂(101), with 5.2 terminal F and 5.2 bridging F per nm²", "note": "1s of O in Hacac, bonded to H and C, and to Ti of the surface; counted from free Hacac's O bonded to H and C; its sort is unchecked against measurements", "r²SCAN": 1.88, "HSE06": 2.0, "PBEsol": 1.7}, {"member": "fluorinated wurtzite ZnO(10-10), with 11.9 F per nm²", "note": "1s of O in Hacac, bonded to H and C; counted from free Hacac's O bonded to H and C; its sort is unchecked against measurements", "r²SCAN": 1.41, "HSE06": 1.54, "PBEsol": 1.2}, {"member": "fluorinated monoclinic HfO₂(-111), with 18.3 F per nm²", "note": "1s of O in Hacac, bonded to H and C; counted from free Hacac's O bonded to H and C; its sort is unchecked against measurements", "r²SCAN": 2.22, "HSE06": 2.3, "PBEsol": 2.08}], "agreement": {"margin": 0.1, "all methods": {"on_each_member's_sign": {"agree": 3, "disagree": 0}, "on_each_pair's_order": {"agree": 3, "disagree": 0}}, "HSE06 against r²SCAN": {"on_each_member's_sign": {"agree": 3, "disagree": 0}, "on_each_pair's_order": {"agree": 3, "disagree": 0}, "mean_difference": 0.11, "mean_absolute_difference_as_percent_of_the_mean_size": 6.0, "mean_absolute_difference_in_changes_between_members_as_percent_of_their_mean_size": 6.2}, "PBEsol against r²SCAN": {"on_each_member's_sign": {"agree": 3, "disagree": 0}, "on_each_pair's_order": {"agree": 3, "disagree": 0}, "mean_difference": -0.177, "mean_absolute_difference_as_percent_of_the_mean_size": 9.6, "mean_absolute_difference_in_changes_between_members_as_percent_of_their_mean_size": 8.6}}}, {"quantity": "shift from free Hacac's C bonded to H and 2 C, in eV", "methods_and_checks": ["Plane-wave PAW DFT in VASP 6.6.1, as the difference of total energies with and without a core hole, corrected on a surface for the hole's periodic images. Each functional takes the same structure, which r²SCAN+rVV10 in our DFT code relaxed, mostly from a learned potential's proposal. Each element's binding energies are tied to one measured line, so the functionals' agreement on their size shows little, and it's their changes between members that test them. The runs have a frozen core, and on our test molecules r²SCAN's 2p shifts of Al, Si, P and S were on average 6 to 7% larger than all-electron PySCF's, by up to 0.6 eV, and some metals' were off by as large a share or more. A small shift whose initial- and final-state parts nearly cancel can be off by a larger one. A member with unlike atoms of an element gives the sort that its note names. Unless the quantity names an element, that atom can be of another element from one member to the next, as the one that binds comes first. Outside metals each face has its own zero, its vacuum level, so a change of binding energy between faces includes that of their potentials, and spectra wouldn't show it as it stands. Members can differ in their site and coverage, and their own records have the known errors."], "members": [{"member": "fluorinated anatase TiO₂(101), with 5.2 terminal F and 5.2 bridging F per nm²", "note": "1s of C in Hacac, bonded to H and 2 C; counted from free Hacac's C bonded to H and 2 C; its sort is unchecked against measurements", "r²SCAN": 1.21, "HSE06": 1.31, "PBEsol": 1.05}, {"member": "fluorinated wurtzite ZnO(10-10), with 11.9 F per nm²", "note": "1s of C in Hacac, bonded to H and 2 C; counted from free Hacac's C bonded to H and 2 C; its sort is unchecked against measurements", "r²SCAN": 1.09, "HSE06": 1.22, "PBEsol": 0.92}, {"member": "fluorinated monoclinic HfO₂(-111), with 18.3 F per nm²", "note": "1s of C in Hacac, bonded to H and 2 C; counted from free Hacac's C bonded to H and 2 C; its sort is unchecked against measurements", "r²SCAN": 1.83, "HSE06": 1.89, "PBEsol": 1.71}], "agreement": {"margin": 0.1, "all methods": {"on_each_member's_sign": {"agree": 3, "disagree": 0}, "on_each_pair's_order": {"agree": 2, "disagree": 0, "too_close_to_tell": 1}}, "HSE06 against r²SCAN": {"on_each_member's_sign": {"agree": 3, "disagree": 0}, "on_each_pair's_order": {"agree": 2, "disagree": 0, "too_close_to_tell": 1}, "mean_difference": 0.0967, "mean_absolute_difference_as_percent_of_the_mean_size": 7.0, "mean_absolute_difference_in_changes_between_members_as_percent_of_their_mean_size": 9.5}, "PBEsol against r²SCAN": {"on_each_member's_sign": {"agree": 3, "disagree": 0}, "on_each_pair's_order": {"agree": 3, "disagree": 0}, "mean_difference": -0.15, "mean_absolute_difference_as_percent_of_the_mean_size": 10.9, "mean_absolute_difference_in_changes_between_members_as_percent_of_their_mean_size": 6.8}}}, {"quantity": "shift from free Hacac's C bonded to 3 H and C, in eV", "methods_and_checks": ["Plane-wave PAW DFT in VASP 6.6.1, as the difference of total energies with and without a core hole, corrected on a surface for the hole's periodic images. Each functional takes the same structure, which r²SCAN+rVV10 in our DFT code relaxed, mostly from a learned potential's proposal. Each element's binding energies are tied to one measured line, so the functionals' agreement on their size shows little, and it's their changes between members that test them. The runs have a frozen core, and on our test molecules r²SCAN's 2p shifts of Al, Si, P and S were on average 6 to 7% larger than all-electron PySCF's, by up to 0.6 eV, and some metals' were off by as large a share or more. A small shift whose initial- and final-state parts nearly cancel can be off by a larger one. A member with unlike atoms of an element gives the sort that its note names. Unless the quantity names an element, that atom can be of another element from one member to the next, as the one that binds comes first. Outside metals each face has its own zero, its vacuum level, so a change of binding energy between faces includes that of their potentials, and spectra wouldn't show it as it stands. Members can differ in their site and coverage, and their own records have the known errors."], "members": [{"member": "fluorinated anatase TiO₂(101), with 5.2 terminal F and 5.2 bridging F per nm²", "note": "1s of C in Hacac, bonded to 3 H and C; the mean of 1 at 0.68 and 1 at 0.93 in r²SCAN; counted from free Hacac's C bonded to 3 H and C (the one at 290.88 eV in r²SCAN, 1.50 Å from its heavy neighbour) and free Hacac's C bonded to 3 H and C (the one at 291.21 eV in r²SCAN, 1.49 Å from its heavy neighbour); its sort is unchecked against measurements", "r²SCAN": 0.8, "HSE06": 0.89, "PBEsol": 0.67}, {"member": "fluorinated wurtzite ZnO(10-10), with 11.9 F per nm²", "note": "1s of C in Hacac, bonded to 3 H and C; counted from free Hacac's C bonded to 3 H and C (the one at 291.21 eV in r²SCAN, 1.49 Å from its heavy neighbour); its sort is unchecked against measurements. Of its like atoms that share a line, only the one with the hole gives the shift. They differ in the gas, so a step to another member can include a change of atom.", "r²SCAN": 0.29, "HSE06": 0.4, "PBEsol": 0.13}, {"member": "fluorinated monoclinic HfO₂(-111), with 18.3 F per nm²", "note": "1s of C in Hacac, bonded to 3 H and C; counted from free Hacac's C bonded to 3 H and C (the one at 290.88 eV in r²SCAN, 1.50 Å from its heavy neighbour); its sort is unchecked against measurements. Of its like atoms that share a line, only the one with the hole gives the shift. They differ in the gas, so a step to another member can include a change of atom.", "r²SCAN": 1.45, "HSE06": 1.49, "PBEsol": 1.33}], "agreement": {"margin": 0.1, "all methods": {"on_each_member's_sign": {"agree": 3, "disagree": 0}, "on_each_pair's_order": {"agree": 3, "disagree": 0}}, "HSE06 against r²SCAN": {"on_each_member's_sign": {"agree": 3, "disagree": 0}, "on_each_pair's_order": {"agree": 3, "disagree": 0}, "mean_difference": 0.08, "mean_absolute_difference_as_percent_of_the_mean_size": 9.4, "mean_absolute_difference_in_changes_between_members_as_percent_of_their_mean_size": 6.0}, "PBEsol against r²SCAN": {"on_each_member's_sign": {"agree": 3, "disagree": 0}, "on_each_pair's_order": {"agree": 3, "disagree": 0}, "mean_difference": -0.137, "mean_absolute_difference_as_percent_of_the_mean_size": 16.1, "mean_absolute_difference_in_changes_between_members_as_percent_of_their_mean_size": 3.4}}}, {"quantity": "shift from the substrate's own line, of a surface atom that the species has changed, in eV", "methods_and_checks": ["Plane-wave PAW DFT in VASP 6.6.1, as the difference of total energies with and without a core hole, corrected on a surface for the hole's periodic images. Each functional takes the same structure, which r²SCAN+rVV10 in our DFT code relaxed, mostly from a learned potential's proposal. Each element's binding energies are tied to one measured line, so the functionals' agreement on their size shows little, and it's their changes between members that test them. The runs have a frozen core, and on our test molecules r²SCAN's 2p shifts of Al, Si, P and S were on average 6 to 7% larger than all-electron PySCF's, by up to 0.6 eV, and some metals' were off by as large a share or more. A small shift whose initial- and final-state parts nearly cancel can be off by a larger one. A member with unlike atoms of an element gives the sort that its note names. Unless the quantity names an element, that atom can be of another element from one member to the next, as the one that binds comes first. Outside metals each face has its own zero, its vacuum level, so a change of binding energy between faces includes that of their potentials, and spectra wouldn't show it as it stands. Members can differ in their site and coverage, and their own records have the known errors."], "members": [{"member": "fluorinated anatase TiO₂(101), with 5.2 terminal F and 5.2 bridging F per nm²", "note": "2p3/2 of surface Ti bonded to 2 F and 3 O, and to 2 O of the species; its own record has a doubt; its sort is unchecked against measurements. Its energy was slow to settle, probably as electrons drifted into a level that the hole pulls down, so every functional's value may include some or all of that transfer.", "HSE06": 0.78}, {"member": "fluorinated wurtzite ZnO(10-10), with 11.9 F per nm²", "note": "2p3/2 of surface Zn bonded to O and 2 F, and to O of the species; its sort is unchecked against measurements", "r²SCAN": 0.58, "HSE06": 0.6, "PBEsol": 0.57}, {"member": "fluorinated monoclinic HfO₂(-111), with 18.3 F per nm²", "note": "4f7/2 of surface Hf bonded to 5 F and O, and to O of the species; its sort is unchecked against measurements", "r²SCAN": 1.84, "HSE06": 1.93, "PBEsol": 1.76}]}]}